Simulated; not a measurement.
{"formula": "Gd2Be2GeSi", "space_group": "P-6m2", "property": "magnetic ground state among collinear orders", "method": {"name": "r²SCAN", "program": "dft", "known_error": "On compounds whose moments are Gd's in our tests, it told rightly whether a magnet has a net moment or is an antiferromagnet in 74 of 88, and gave a net moment to 14 of the 68 antiferromagnets. Its competing phases and elements may have used any of our builds. Put on one zero, their energies agreed within 0.13 meV per atom in nine of ten, but about one magnetic run in fifty ended in another state."}, "notes": ["The moments are spins alone, and a site's is that within a sphere whose radius is about 0.4 of its atom's shortest bond.", "A label such as Be1 counts that element's sites, in the structure's order.", "r²SCAN can choose the wrong magnetic order in a metal."], "caution": "Some of these results are doubtful; see the notes after them.", "values": {"magnetic_order": "ferromagnetic", "kind_of_order_is_decided_in_this_method": true, "net_moment_μB_per_formula_unit": 15.28, "magnetisation_T": 1.63, "site_moments_μB": {"Gd": 7.22, "Be1": 0.04, "Be2": 0.04, "Ge": -0.05, "Si": -0.06}, "spin_polarisation_at_fermi_level_percent": -39, "list_of_orders": [{"order": "parallel spins", "energy_meV_per_magnetic_atom": 0}, {"order": "spins opposed in 1/3 of the Gd–Gd pairs at 3.92 Å, none at 4.06 Å and none at 4.16 Å", "energy_meV_per_magnetic_atom": 17.3}, {"order": "spins opposed in none of the Gd–Gd pairs at 3.92 Å, none at 4.06 Å and all at 4.16 Å", "energy_meV_per_magnetic_atom": 25}, {"order": "spins opposed in none of the Gd–Gd pairs at 3.92 Å, all at 4.06 Å and none at 4.16 Å", "energy_meV_per_magnetic_atom": 29}]}, "structure": {"cell": {"a": 3.916, "c": 8.22}, "sites": [["Gd", "2g", 0, 0, 0.2472], ["Be", "1c", "1/3", "2/3", 0], ["Be", "1f", "2/3", "1/3", 0.5], ["Ge", "1d", "1/3", "2/3", 0.5], ["Si", "1e", "2/3", "1/3", 0]], "relaxed_in": "r²SCAN", "starting_structure": "a calculated one from the Open Quantum Materials Database"}, "ground_state": {"method": "r²SCAN", "program": "dft", "energy_above_hull_meV_per_atom": 0}, "notes_on_the_results": {"notes": ["By their coarse meshes of k-points, the list's energies can be several meV off.", "The polarisation is averaged over about 0.1 eV, and is negative since it favours the minority spin.", "This is the lowest state found from ten collinear starts. The list's distances and energies, per Gd, are from rougher runs with fewer k-points, on the structure relaxed from parallel spins. With the two compared states relaxed and with the full k-points, the best other state of short period (spins opposed in 2/3 of the pairs at 3.92 Å, none at 4.06 Å and none at 4.16 Å) lies 31 meV per Gd higher. An order that turns over less often, as with two layers up and two down, or unevenly, as with one spin in four, lies closer to parallel spins, at +13.4 meV per Gd with the full k-points, but isn't counted as the best other state. At least one more order whose period is longer than the shortest in its direction lies closer too, and isn't counted either. The list leaves out further states, from +35 up."]}}